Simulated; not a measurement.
{"material": "amorphous SiO₂/largely crystalline HfO₂ with an oxide layer of 75% Ti and 25% V", "family": "dipole layers between amorphous silica and largely crystalline hafnia", "design": {"dopant": "V", "codopant": "Ti", "share": 75}, "added_cations_1e14_per_cm2": {"Ti": 5.44, "V": 1.81}, "method": "Learned potentials made this structure. NEP89 quenched the two films, and PET-MAD relaxed them, and then, with every mass set to 25 u, melted the middle of the stack at 5000 K, held it at 3200 K for 4.5 ps, cooled it to 1400 K in 9 ps and then to 100 K, and relaxed it. r²SCAN at 500 eV (PAW, Γ point, dipole correction) then relaxed it for up to 12 steps, towards 0.12 eV/Å. Atoms tagged 0 stayed where the potentials put them, and those tagged 2 moved as one body. The undoped stacks' and crystalline oxides' values were calculated beforehand in the DFT code, with the same PAW files. A threshold shift is the vacuum step of a blank, which is the same stack with a layer of HfO₂, less this stack's.", "check_against_measurements": "This method missed its check: for six elements, differences between mean shifts were 0.32 V off, where 0.25 was allowed and predicting no change gives 0.44. That supports a large change's direction, and not its size. The other quantities are unchecked. Measured with Ti alone, in other stacks: about +0.25 V for 1 nm of its oxide (Maeng et al., Applied Physics Letters 96, 082905, 2010). No measured shift was compared for V.", "limits": "There is no silicon channel, gate metal or fixed charge, and the layer was put at the interface by hand. The potentials have no explicit long-range electrostatics. PET-MAD's energies favour large dipoles more than r²SCAN's do, so it probably exaggerates differences between layers. The slab's free faces can set its gap. The melt's height is fixed by an assumed volume for each oxide, which the added thickness mostly repeats.", "note": "This is one small glass. Its step scatters from glass to glass by 0.6 to 1.2 V, depending on the layer, so only the mean of many is a prediction. A state's shares are as the DFT code divides it among the atoms, and another division would give other shares.", "zero_of_the_shifts": "The blank only adds HfO₂ to HfO₂, which should shift nothing, yet its vacuum step lies 0.26 ± 0.05 V from that of the stack with no layer, for an unknown cause. So the zero of these shifts is unsure by about that much, and those from the blank were mostly more negative than the measured ones. This layer's mean shift is negative from the blank and positive from the stack with no layer, so the calculation doesn't show which way it moves a threshold.", "threshold_shift_of_all_cells_V": {"mean": -0.18, "standard_error": 0.066, "cells": 126, "mean_from_the_stack_with_no_layer": 0.095}, "r2SCAN": {"vacuum_step_hafnia_less_silica_eV": -0.932, "slab_gap_eV": 2.098, "highest_filled_state_shares": {"O": 0.95, "Si": 0.0, "Hf": 0.05, "V": 0.0, "Ti": 0.0}, "lowest_empty_state_shares": {"O": 0.25, "Si": 0.01, "Hf": 0.01, "V": 0.66, "Ti": 0.08}, "threshold_shift_V": 0.135, "largest_force_left_eV_per_angstrom": 0.053, "dopants": {"Ti": {"effective_coordination_number": 4.48, "oxygen_bond_angstrom": 1.873, "share_of_its_oxygens_on_Si": 0.19, "share_of_its_oxygens_on_Hf": 0.65}, "V": {"effective_coordination_number": 3.86, "oxygen_bond_angstrom": 1.733, "share_of_its_oxygens_on_Si": 0.33, "share_of_its_oxygens_on_Hf": 0.44}}, "Si_O_Si_bridges": 44, "oxygens_on_one_Si": 8, "O_O_bonds": 0}, "structure_from_the_learned_potentials": {"cell_angstrom": [10.5, 10.5, 29.0], "elements": "O Si O O Si O O O Si O O O Si Si O O Si O O Si Si Si O O O O O O O Si Si O O Si O Si Si O Si O O O O O O O Si O O Si O Si O Si O Si O O O Si O O O Si O O Si Si O O O O O O Hf O O Hf O Hf O Hf O O Hf O O O O O O Hf O O Hf Hf O O Hf O Hf O O O O O O Hf Hf Hf O Hf O Hf Hf O Hf O O O O Hf O O O Hf Hf O O Hf O O O Hf O O Hf O O O Hf O O O V Ti O O Ti V O O O Ti Ti O O O O Ti O O O O O O O O Ti", "tags": "1110100111100111100000000110110111001101000010001111101001101001000010112221222212112121221121211111221121111122211211221122122112221211122212211111111111111111111111111", "positions_angstrom": [[0.657, 9.209, 11.811], [10.186, 10.376, 11.235], [5.935, 6.119, 9.022], [5.727, 4.44, 7.251], [6.112, 7.783, 14.027], [9.86, 3.636, 5.851], [4.069, 10.345, 7.59], [7.436, 7.701, 10.227], [1.338, 2.656, 13.159], [6.879, 3.89, 9.642], [3.803, 5.567, 12.817], [3.89, 1.062, 5.248], [5.192, 7.603, 6.035], [6.094, 0.945, 10.802], [3.214, 5.81, 9.113], [1.524, 7.44, 10.154], [1.619, 6.126, 9.207], [2.062, 2.992, 5.6], [9.553, 6.292, 6.009], [6.739, 4.906, 8.409], [4.602, 10.347, 6.045], [10.162, 10.208, 6.477], [0.714, 2.523, 7.788], [4.682, 3.587, 5.163], [3.867, 2.398, 7.506], [5.931, 7.866, 12.426], [2.127, 1.52, 12.264], [0.279, 1.008, 5.68], [8.962, 2.395, 9.091], [8.42, 8.591, 9.3], [3.622, 2.554, 5.886], [0.783, 4.917, 9.899], [4.628, 0.835, 15.798], [6.076, 8.311, 10.888], [6.201, 0.14, 6.212], [4.479, 6.776, 8.879], [1.032, 7.638, 11.702], [0.327, 1.085, 10.289], [4.22, 1.172, 8.532], [3.119, 1.246, 9.747], [7.399, 4.626, 5.275], [4.439, 8.884, 5.338], [8.222, 4.952, 7.722], [5.248, 6.187, 5.241], [5.648, 1.288, 9.264], [1.017, 6.368, 7.717], [5.783, 4.693, 5.659], [9.318, 7.638, 8.345], [10.4, 6.411, 11.864], [10.466, 4.864, 11.314], [4.789, 1.135, 11.781], [3.377, 1.748, 11.26], [9.417, 0.512, 12.499], [8.778, 4.847, 6.176], [6.402, 9.893, 10.921], [7.301, 9.563, 6.715], [8.658, 9.953, 5.936], [0.829, 3.917, 12.3], [2.116, 7.451, 12.866], [10.303, 7.266, 7.101], [7.343, 1.913, 11.16], [10.142, 0.188, 8.031], [4.367, 7.405, 7.406], [8.1, 3.069, 10.284], [7.586, 9.566, 8.318], [0.325, 8.695, 6.447], [10.347, 1.604, 8.799], [0.586, 2.57, 6.172], [9.034, 4.106, 11.132], [6.732, 8.081, 6.312], [9.205, 9.55, 10.285], [4.716, 7.943, 10.043], [8.845, 9.49, 21.822], [5.346, 6.768, 22.022], [1.847, 8.242, 23.407], [6.982, 2.998, 19.779], [3.588, 1.846, 23.831], [0.092, 0.405, 22.301], [5.339, 4.238, 21.825], [0.093, 5.654, 22.308], [1.703, 7.512, 18.711], [5.348, 8.241, 23.412], [7.506, 1.544, 14.457], [4.168, 3.196, 16.478], [7.094, 0.404, 22.308], [3.584, 0.22, 20.158], [7.092, 1.843, 23.836], [6.935, 8.204, 19.446], [0.096, 9.537, 23.774], [1.844, 6.767, 22.019], [9.688, 7.85, 18.758], [0.153, 1.181, 18.0], [1.842, 1.518, 22.015], [5.684, 0.566, 18.175], [8.84, 2.99, 23.412], [2.073, 9.413, 19.353], [0.204, 0.025, 19.961], [7.617, 7.118, 14.292], [5.245, 9.594, 19.581], [10.408, 5.378, 20.004], [1.84, 2.989, 23.408], [7.099, 9.537, 23.785], [5.883, 9.162, 14.85], [9.468, 9.851, 15.085], [3.595, 7.098, 23.831], [4.975, 6.808, 14.608], [7.149, 0.16, 20.196], [5.35, 4.32, 19.76], [0.292, 6.051, 18.129], [8.675, 4.299, 19.774], [0.092, 1.843, 23.832], [3.594, 5.654, 22.306], [8.845, 6.768, 22.02], [2.34, 4.054, 16.338], [3.842, 1.564, 17.773], [8.843, 1.52, 22.019], [5.925, 2.32, 15.339], [5.103, 5.871, 18.344], [3.598, 9.54, 23.783], [0.097, 7.095, 23.836], [9.32, 2.568, 18.788], [8.737, 9.213, 19.771], [5.351, 9.488, 21.826], [5.344, 1.516, 22.022], [3.602, 5.411, 20.262], [8.847, 8.241, 23.409], [7.093, 5.653, 22.31], [7.128, 2.75, 16.915], [8.718, 10.39, 18.078], [3.593, 0.404, 22.305], [7.083, 4.286, 23.786], [1.85, 9.489, 21.822], [8.694, 4.664, 15.22], [5.34, 2.992, 23.411], [3.797, 8.158, 19.795], [5.208, 8.399, 17.528], [9.677, 8.837, 16.744], [8.834, 4.24, 21.828], [7.097, 7.094, 23.837], [1.84, 4.238, 21.825], [7.4, 1.503, 18.556], [0.085, 4.286, 23.782], [3.589, 4.289, 23.783], [4.304, 2.816, 19.181], [3.923, 3.986, 13.024], [3.404, 6.523, 18.908], [3.318, 10.033, 17.784], [5.371, 3.547, 13.813], [9.237, 0.941, 14.274], [8.176, 6.29, 15.718], [7.105, 5.5, 20.181], [2.298, 5.28, 17.924], [10.021, 6.897, 16.262], [4.468, 9.466, 16.061], [9.118, 3.586, 16.651], [3.671, 3.37, 11.401], [0.777, 9.832, 17.542], [1.875, 2.118, 17.559], [8.797, 5.089, 17.903], [3.161, 6.994, 14.295], [0.266, 2.068, 14.142], [6.761, 5.813, 16.449], [0.342, 4.228, 16.796], [9.641, 1.811, 16.356], [2.439, 5.73, 15.29], [7.822, 7.923, 16.826], [2.568, 3.326, 14.094], [3.138, 8.632, 15.266], [6.469, 7.199, 17.897]]}, "structure_after_r2SCAN": {"cell_angstrom": [10.5, 10.5, 29.0], "elements": "O Si O O Si O O O Si O O O Si Si O O Si O O Si Si Si O O O O O O O Si Si O O Si O Si Si O Si O O O O O O O Si O O Si O Si O Si O Si O O O Si O O O Si O O Si Si O O O O O O Hf O O Hf O Hf O Hf O O Hf O O O O O O Hf O O Hf Hf O O Hf O Hf O O O O O O Hf Hf Hf O Hf O Hf Hf O Hf O O O O Hf O O O Hf Hf O O Hf O O O Hf O O Hf O O O Hf O O O V Ti O O Ti V O O O Ti Ti O O O O Ti O O O O O O O O Ti", "tags": "1110100111100111100000000110110111001101000010001111101001101001000010112221222212112121221121211111221121111122211211221122122112221211122212211111111111111111111111111", "positions_angstrom": [[0.688, 9.215, 11.798], [10.234, 10.389, 11.219], [5.941, 6.126, 9.009], [5.727, 4.44, 7.251], [6.245, 7.762, 13.991], [9.86, 3.636, 5.851], [4.069, 10.345, 7.59], [7.452, 7.705, 10.213], [1.448, 2.719, 13.138], [6.895, 3.907, 9.654], [3.942, 5.648, 12.688], [3.89, 1.062, 5.248], [5.192, 7.603, 6.035], [6.116, 0.949, 10.783], [3.22, 5.801, 9.104], [1.541, 7.447, 10.134], [1.628, 6.127, 9.199], [2.062, 2.992, 5.6], [9.553, 6.292, 6.009], [6.739, 4.906, 8.409], [4.602, 10.347, 6.045], [10.162, 10.208, 6.477], [0.714, 2.523, 7.788], [4.682, 3.587, 5.163], [3.867, 2.398, 7.506], [5.976, 7.854, 12.405], [2.175, 1.549, 12.248], [0.279, 1.008, 5.68], [8.971, 2.396, 9.102], [8.436, 8.606, 9.3], [3.622, 2.554, 5.886], [0.784, 4.926, 9.887], [4.862, 0.89, 15.719], [6.092, 8.311, 10.871], [6.201, 0.14, 6.212], [4.479, 6.776, 8.879], [1.072, 7.646, 11.688], [0.376, 1.08, 10.259], [4.22, 1.172, 8.532], [3.133, 1.236, 9.747], [7.399, 4.626, 5.275], [4.439, 8.884, 5.338], [8.222, 4.952, 7.722], [5.248, 6.187, 5.241], [5.657, 1.296, 9.249], [1.017, 6.368, 7.717], [5.783, 4.693, 5.659], [9.318, 7.638, 8.345], [10.439, 6.425, 11.863], [10.487, 4.88, 11.311], [4.822, 1.151, 11.773], [3.419, 1.764, 11.244], [9.524, 0.602, 12.472], [8.778, 4.847, 6.176], [6.409, 9.894, 10.901], [7.301, 9.563, 6.715], [8.658, 9.953, 5.936], [0.877, 3.947, 12.28], [2.189, 7.47, 12.82], [10.303, 7.266, 7.101], [7.361, 1.914, 11.155], [10.142, 0.188, 8.031], [4.367, 7.405, 7.406], [8.116, 3.082, 10.295], [7.586, 9.566, 8.318], [0.325, 8.695, 6.447], [10.347, 1.604, 8.799], [0.586, 2.57, 6.172], [9.058, 4.112, 11.141], [6.732, 8.081, 6.312], [9.213, 9.567, 10.297], [4.722, 7.941, 10.042], [9.062, 9.582, 21.725], [5.563, 6.859, 21.924], [2.064, 8.333, 23.31], [7.187, 3.076, 19.683], [3.805, 1.938, 23.734], [0.31, 0.497, 22.204], [5.556, 4.33, 21.728], [0.31, 5.746, 22.211], [1.914, 7.587, 18.603], [5.565, 8.333, 23.315], [7.656, 1.624, 14.405], [4.334, 3.248, 16.366], [7.311, 0.495, 22.211], [3.791, 0.305, 20.038], [7.309, 1.935, 23.739], [7.15, 8.282, 19.373], [0.313, 9.628, 23.677], [2.061, 6.859, 21.922], [9.903, 7.924, 18.676], [0.342, 1.258, 17.918], [2.06, 1.609, 21.918], [5.872, 0.646, 18.11], [9.057, 3.082, 23.315], [2.272, 9.49, 19.25], [0.412, 0.105, 19.866], [7.775, 7.13, 14.206], [5.456, 9.669, 19.501], [10.622, 5.447, 19.906], [2.057, 3.081, 23.311], [7.316, 9.629, 23.687], [6.072, 9.148, 14.809], [9.616, 9.912, 15.013], [3.812, 7.189, 23.734], [5.125, 6.773, 14.582], [7.37, 0.248, 20.101], [5.565, 4.4, 19.668], [0.498, 6.129, 18.049], [8.887, 4.361, 19.689], [0.309, 1.934, 23.735], [3.811, 5.746, 22.209], [9.062, 6.86, 21.923], [2.512, 4.12, 16.269], [4.029, 1.629, 17.683], [9.06, 1.612, 21.922], [6.083, 2.43, 15.262], [5.303, 5.956, 18.261], [3.815, 9.631, 23.686], [0.314, 7.187, 23.738], [9.52, 2.628, 18.734], [8.948, 9.294, 19.685], [5.568, 9.58, 21.729], [5.561, 1.608, 21.925], [3.815, 5.49, 20.164], [9.064, 8.333, 23.312], [7.31, 5.744, 22.212], [7.288, 2.848, 16.837], [8.917, 10.448, 17.989], [3.81, 0.495, 22.208], [7.3, 4.377, 23.689], [2.067, 9.58, 21.724], [8.895, 4.741, 15.13], [5.557, 3.083, 23.314], [3.991, 8.242, 19.707], [5.43, 8.482, 17.466], [9.879, 8.908, 16.662], [9.051, 4.332, 21.731], [7.314, 7.185, 23.74], [2.057, 4.33, 21.728], [7.594, 1.582, 18.456], [0.302, 4.377, 23.685], [3.806, 4.38, 23.686], [4.525, 2.916, 19.05], [4.061, 4.068, 12.917], [3.61, 6.608, 18.817], [3.511, 10.092, 17.672], [5.505, 3.613, 13.702], [9.377, 1.019, 14.254], [8.373, 6.365, 15.648], [7.323, 5.582, 20.073], [2.51, 5.362, 17.82], [10.217, 6.963, 16.171], [4.658, 9.521, 15.996], [9.294, 3.672, 16.564], [3.72, 3.39, 11.335], [0.972, 9.917, 17.432], [2.063, 2.185, 17.466], [8.991, 5.159, 17.815], [3.311, 7.044, 14.215], [0.415, 2.143, 14.168], [6.962, 5.88, 16.395], [0.53, 4.283, 16.733], [9.761, 1.866, 16.313], [2.571, 5.793, 15.194], [8.019, 7.989, 16.741], [2.718, 3.408, 13.997], [3.337, 8.675, 15.18], [6.689, 7.267, 17.838]]}, "run_times": ["melt and quench of 2 cells with the learned potential PET-MAD, 64 runs (169 atoms): 1,965 to 6,290 s each on 4 vCPUs (AMD EPYC, Intel Xeon).", "r²SCAN relaxation, 128 runs (169 atoms): 113 to 1,026 s each on 16 vCPUs (AMD EPYC, Intel Xeon).", "HSE06 single point, 4 runs (169 atoms): 698 to 1,092 s each on 16 vCPUs (AMD EPYC, Intel Xeon)."]}